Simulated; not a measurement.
{"formula": "Sr4MgRh", "space_group": "C2/c", "property": "Bader charges", "method": {"name": "r²SCAN, with Bader's analysis of the density", "program": "our DFT code", "known_error": "In our tests on over 100 crystals, our DFT code's and VASP's mean charges of an element differed by 0.01 e in the median, and by about 0.3 e at most, in perchlorates, where our DFT code's match a calculation with all the electrons."}, "notes": ["Sites are numbered by element in the order of the structure's list, and are given only where an element's atoms differ by 0.05 e or more.", "A Bader charge is not an oxidation state: in a salt it's usually smaller, and in an alloy it also counts how the atoms share the space.", "Our own script averages the atoms' charges, and gives any maximum of the density on a bond between two like atoms of a non-metal or metalloid to those atoms.", "Electrons between the atoms, as in an electride, count as an atom's unless the density has a maximum there."], "structure": {"cell": {"a": 9.816, "b": 14.405, "c": 6.791, "beta": 108.63}, "sites": [["Sr", "8f", 0.1039, 0.1611, 0.0494], ["Sr", "8f", 0.2219, 0.4213, 0.3754], ["Mg", "4e", 0, 0.6273, 0.25], ["Rh", "4e", 0, 0.0008, 0.25]], "relaxed_in": "r²SCAN", "starting_structure": "a calculated one from the Alexandria database"}, "values": {"mean_charges_e": {"Sr": 1.02, "Mg": -1.99, "Rh": -2.08}, "charges_of_unlike_sites_e": {"Sr1": 0.96, "Sr2": 1.07}, "mean_basin_volumes_Å3": {"Sr": 28.8, "Mg": 71.5, "Rh": 40.7}}, "ground_state": {"method": "r²SCAN", "program": "our DFT code", "energy_above_hull_meV_per_atom": 82, "magnetic_order": "none"}, "run_times": {"this_property": ["Our DFT code, r²SCAN single point with Bader charges (12 atoms, 200 k-points): 24 s on 16 vCPUs (AMD EPYC)."]}}